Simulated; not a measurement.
{"formula": "SrMg3TiN4", "space_group": "I4_1/a", "property": "point defect", "of": {"defect": "C on N's site", "site": ["N", "16f", 0.0758, 0.0759, 0.6864]}, "method": {"name": "HSE06 supercell at one k-point, with the atoms held where r²SCAN left them after a search in PBEsol, and corrected for its size", "program": "VASP 6.6.1, with our DFT code for the band gap and the permittivities, and pydefect 0.10.1 for the correction"}, "notes": ["Each charge's spin was chosen at a k-point that splits degenerate levels, and in PBEsol unless another came close there, so a higher one may be the true one. Only the nearest neighbours are listed, so longer bonds may be left out.", "The remaining notes are on the crystal's structure and ground state.", "The gap in r²SCAN is typically 20 to 30% too narrow, by our tests."], "caution": "Some of these results are doubtful; see the notes after them.", "structure": {"origin_choice": 2, "cell": {"a": 11.845, "c": 13.731}, "sites": [["Sr", "16f", 0.2446, 0.0042, 0.3155], ["Mg", "16f", 0.0158, 0.4021, 0.8177], ["Mg", "16f", 0.023, 0.4083, 0.5596], ["Mg", "16f", 0.0237, 0.4078, 0.0626], ["Ti", "16f", 0.0273, 0.4205, 0.31], ["N", "16f", 0.0631, 0.0862, 0.4276], ["N", "16f", 0.0657, 0.0787, 0.1943], ["N", "16f", 0.0758, 0.0759, 0.6864], ["N", "16f", 0.0848, 0.0837, 0.9422]], "relaxed_in": "r²SCAN", "starting_structure": "a guess, made by putting other elements into another crystal's structure, and relaxing or resizing it with learned potentials"}, "values": {"host_band_gap_eV": 3.59, "stable_charges": [1, 0, -1], "transition_levels": [{"charges": "+1/0", "above_valence_band_eV": 0.64, "below_conduction_band_eV": 2.96}, {"charges": "0/-1", "above_valence_band_eV": 1.37, "below_conduction_band_eV": 2.23}]}, "ground_state": {"method": "r²SCAN", "program": "our DFT code", "energy_above_hull_meV_per_atom": 0, "magnetic_order": "none"}, "notes_on_the_results": {"notes": ["Charges from +1 to −1 were calculated, in a supercell of 72 atoms whose images lie 10.8 Å apart. There, at one mean-value k-point, away from Γ, VASP relaxed eleven defect structures with PBEsol, and then, with r²SCAN, the best at each charge that the defect held. A relaxation stops, often at its first step in the second functional, once it is predicted to gain under 4 meV more in the first or 8 meV in the second, and that gain is counted. One that runs out of steps may have up to 50 meV left. The size correction (after Kumagai and Oba) uses a static permittivity of 15 to 22 by axis. Of three sites it is on the one that is lowest at a charge of −1, by 0.05 and 0.18 eV in PBEsol. Its other charges were started only there, and on another site its levels may differ. Of the four sites that N has, only three were calculated.", "VASP then ran HSE06 on four of the defect's structures and on the perfect cell, with the atoms held. Those are the states that were stable in r²SCAN or might become so, and the hybrid hasn't tested any other charge. The valence-band top is the perfect cell's highest level, moved by r²SCAN's step from its k-point to the true top, and the gap of 3.6 eV is HSE06's by our DFT code.", "As the Fermi level rises through the gap, the defect's charge goes from +1 to 0, then −1. (+1/0) lies 0.64 eV above the valence-band top and 2.96 eV below the conduction-band bottom. (0/−1) lies 1.37 eV above the valence-band top and 2.23 eV below the conduction-band bottom.", "Counting from the valence-band top, the study from r²SCAN's energies, in the same gap, has (+1/0) at 0.73 eV; (0/−1) at 1.46 eV.", "At a charge of −1, it has 1 Ti at 1.96 Å, 3 Mg at 2.09 to 2.15 Å and 1 Sr at 2.74 Å, where N had 1 Ti at 1.93 Å, 3 Mg at 2.04 to 2.12 Å and 1 Sr at 2.81 Å. At a charge of 0, with one unpaired electron and 52% of the atoms' spin on one C, it has 1 Ti at 2.01 Å and 3 Mg at 2.12 to 2.18 Å, where N had 1 Ti at 1.93 Å and 3 Mg at 2.04 to 2.12 Å. At a charge of +1, with two unpaired electrons and 50% of the atoms' spin on one C, it has 1 Ti at 2.09 Å, 3 Mg at 2.16 to 2.24 Å and 1 Sr at 2.89 Å, where N had 1 Ti at 1.93 Å, 3 Mg at 2.04 to 2.12 Å and 1 Sr at 2.81 Å.", "HSE06 often makes so wide a gap too narrow, by a few tenths of an eV or, in the widest, by over 2 eV, so levels may lie further from one edge or both than is given, and one just inside the true gap may be missed."], "on_the_method": {"known_error": "Only two deep acceptors' levels were checked, which were 0.06 and 0.13 eV deeper than measured."}}, "run_times": {"this_property": ["Our DFT code, r²SCAN single point (72 atoms, 16 k-points): 14 s on 16 vCPUs (Intel Xeon).", "Our DFT code, HSE06 single point with band energies (72 atoms, 2×2×2 k-mesh, bands at 2 k-points): 4.5 min on 32 vCPUs (Intel Xeon).", "Our DFT code, r²SCAN single point with band energies (72 atoms, 3×3×3 k-mesh, bands at 4 k-points): 13 s on 16 vCPUs (AMD EPYC).", "Our DFT code, r²SCAN DFPT Γ-point phonons, permittivity and Born charges with their ground state (72 atoms, 16 k-points, further k-points of its own for the field's response): 10 min on 16 vCPUs (Intel Xeon).", "pydefect, finite-size charge corrections, 19 runs: 2 to 3 s each on 4 vCPUs, summing to 40 s.", "Its runs, timed or not, include those on the perfect crystal, and the semilocal search for the defect's structures."]}}